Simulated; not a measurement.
{"formula": "Fe6PdPt5", "space_group": "Immm", "property": "band gap", "method": {"name": "HSE06, without phonons or spin–orbit coupling", "program": "dft", "known_error": "In our tests HSE06 closed several narrow gaps, of up to 0.3 eV, and an optical one of 0.75 eV. A zero can also be false where the real crystal has a lower symmetry."}, "notes": ["The remaining notes are on the crystal's structure and ground state.", "r²SCAN puts the magnetic metals Cr, Fe and Co too low in energy beside many of their compounds, so one that has been made can seem unstable, most of all where that element is among its competing phases.", "r²SCAN can give a metal moments that are too large, or that the real one lacks, and can choose the wrong order."], "structure": {"cell": {"a": 3.863, "b": 7.441, "c": 11.582}, "sites": [["Fe", "4g", 0, 0.2504, 0], ["Fe", "8l", 0, 0.2497, 0.333], ["Pd", "2b", 0, 0.5, 0.5], ["Pt", "2c", 0.5, 0.5, 0], ["Pt", "4i", 0, 0, 0.1651], ["Pt", "4j", 0.5, 0, 0.3327]], "relaxed_in": "r²SCAN", "starting_structure": "a calculated one from the Alexandria database"}, "values": {"band_gap_eV": 0.0}, "ground_state": {"method": "r²SCAN", "program": "dft", "energy_above_hull_meV_per_atom": 1, "band_gap_eV": 0.0, "band_gap_with_spin_orbit_eV": 0.0, "magnetic_order": "ferromagnetic"}, "notes_on_the_results": {"notes": ["Neither spin has a gap at the Fermi level in HSE06."]}, "run_times": {"this_property": ["HSE06 single point with band energies (12 atoms, 128 k-points, bands at 9 k-points, spin-polarised): 3.9 min on 16 vCPUs (AMD EPYC).", "HSE06 single point (12 atoms, 128 k-points, spin-polarised): 2.4 min on 16 vCPUs (AMD EPYC).", "Together these used 99 vCPU-minutes."]}}